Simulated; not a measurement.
{"formula": "CaSn2GeTe4", "space_group": "P2/m", "property": "Mössbauer parameters", "of": {"nucleus": "119Sn"}, "method": {"name": "r²SCAN+rVV10", "program": "dft", "known_error": "In our tests its isomer shifts missed 27 measured ones by 0.12 mm/s on average, and its splittings were typically a quarter off, and too large for tin(II)."}, "notes": ["The parameters are for atoms at rest. Velocities are for the γ ray of 23.87 keV. The splitting has the sign of eQVzz, for the excited level's tabulated quadrupole moment Q of −132 mb (Stone, IAEA, INDC(NDS)-0833, 2021). A site's number counts its element's sites in the structure's order.", "The isomer shift is against CaSnO₃ or SnO₂, from the density at the nucleus by a straight line that is fitted to the measured shifts of 27 sites. How well it ranks similar crystals hasn't been tested.", "Spin–orbit coupling is left out, which can move the gradients at and beside Sn and Te. In our tests it moved some heavy elements' by next to nothing, and Bi's in Bi₂Se₃ by over half.", "The remaining notes are on the crystal's structure and ground state.", "The ground state's two gaps alone don't show whether spin–orbit coupling has inverted the bands.", "With spin–orbit coupling a gap in r²SCAN+rVV10 is usually too narrow, unless the bands are inverted, so it needn't be nearer the real one than the gap without."], "caution": "The crystal's structure or ground state is in some doubt; see the notes after the results.", "structure": {"cell": {"a": 7.672, "b": 4.413, "c": 7.689, "beta": 109.41}, "sites": [["Ca", "1a", 0, 0, 0], ["Sn", "1e", 0.5, 0.5, 0], ["Sn", "1g", 0.5, 0, 0.5], ["Ge", "1f", 0, 0.5, 0.5], ["Te", "2m", 0.238, 0, 0.7386], ["Te", "2n", 0.2428, 0.5, 0.2552]], "relaxed_in": "r²SCAN+rVV10", "starting_structure": "a calculated one from the Alexandria database"}, "values": {"sites": {"Sn1": {"isomer_shift_mm_per_s": 3.54, "quadrupole_splitting_mm_per_s": -0.17, "Vzz_1e21_V_per_m2": 1.96, "asymmetry": 0.6, "Vzz_axis": "at 70° to its shortest bond (to Te)"}, "Sn2": {"isomer_shift_mm_per_s": 3.76, "quadrupole_splitting_mm_per_s": -0.1, "Vzz_1e21_V_per_m2": 1.17, "asymmetry": 0.45, "Vzz_axis": "at 46° to its shortest bond (to Te)"}}, "mean_isomer_shift_mm_per_s": 3.65}, "ground_state": {"method": "r²SCAN+rVV10", "program": "dft", "energy_above_hull_meV_per_atom": 60, "magnetic_order": "none"}, "notes_on_the_results": {"notes": ["By Löwdin's projections, Sn1's valence shell holds 1.89 s and 1.92 p electrons, of which the p orbital along the axis of Vzz holds 0.63 electrons, and the two across it 0.65 each on average; Sn2's valence shell holds 1.92 s and 1.84 p electrons, of which the p orbital along the axis of Vzz holds 0.61 electrons, and the two across it 0.62 each on average. These counts move charge from anions to cations, so they compare only between sites with like neighbours, and to about 0.03 electron. In our tests an imbalance of under 0.2 electron followed the gradient poorly. In a few test crystals an s electron was worth about +3.6 mm/s of shift, and a p electron −0.4.", "The remaining notes are on the crystal's structure and ground state.", "In r²SCAN+rVV10, a gap as narrow as this crystal's is often half the real one, or less."]}, "run_times": {"this_property": ["r²SCAN+rVV10 single point with electric field gradients (8 atoms, 144 k-points): 18 s on 4 vCPUs (AMD EPYC).", "r²SCAN+rVV10 single point (8 atoms, 144 k-points): 21 s on 4 vCPUs (AMD EPYC).", "Together these used 2.6 vCPU-minutes."]}}